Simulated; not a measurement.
{"material": "amorphous Fe₆₇B₂₀W₈Zr₅", "family": "amorphous magnets", "design": {"base": "Fe", "second": "B", "second_percent": 20, "third": "Zr", "third_percent": 5, "fourth": "W", "fourth_percent": 8}, "nominal_atomic_percent": {"B": 20.0, "Fe": 67.0, "W": 8.0, "Zr": 5.0}, "method": "One cell of this glass, which learned potentials quenched from the melt and DFT then relaxed. One cell's values scatter about the glass's. So fast a quench leaves more disorder than a real glass has, and the composition may really crystallise or unmix. VASP then calculated the cells in r²SCAN at one k-point, with collinear spin from a ferromagnetic start. A cell counts as relaxed if no force is over 0.15 eV/Å. For the moduli, our DFT code relaxed the atoms of this cell further, to a tolerance of 0.01 eV/Å, in r²SCAN at one k-point, at VASP's volume and with spin treated as in VASP. Atoms moved by up to 0.27 Å, so the moduli are of a slightly different structure from the other values'. Our DFT code then relaxed the atoms again under each of six strains, at ±1%. A cell gives no moduli if an atom then moves by over 0.15 Å. One k-point is coarse for a metal, so a finer mesh could move the moduli either way. The moduli are Voigt's averages, an upper bound. Neighbours are counted within the mean of their solid-angle shells (but within 0.4 Å of the sum of their covalent radii for a pair of B or P with B, Si, P or Ge), and their means are over the atoms. The mean bond length averages each kind of bond's median. The formation energy is from the elements' crystals and molecules, whose runs had their own cutoff and k-meshes, with no correction.", "check_against_measurements": {"summary": "Against 43 measurements on amorphous films, ribbons and bulk glasses of Fe, Co and Ni, this method's saturation magnetisation was 0.03 T high on average, and its root-mean-square error in a change was 0.20 T. Over amorphous metals of all sorts, those errors were 3% high and 9% for 31 densities, and 9% low and 17% for 58 Young's moduli. Nothing else was compared for such magnets. Most of those magnetisations were measured at room temperature, while the calculation is at 0 K, so an alloy that has a moment here may have a low Curie temperature, or be no ferromagnet at all. Iron alloys with Cr or Mo came out 0.25 T too high on average, and up to 0.43. Moduli for which DFT relaxed the atoms under strain, as here, weren't compared with measurements. In those that were, a learned potential proposed how the atoms shift, which relaxes them less fully, and so gives stiffer values. So this record's method is probably further below measured moduli, on average, than that comparison shows.", "properties": {"saturation magnetisation μ₀Mₛ": {"bar": "missed, with an error in a change of 0.20 T, against a bar of 0.15 and 0.52 for predicting no change", "least_change_taken_as_resolved": "0.21 T"}, "density": {"bar": "missed, with an error in a change of 9%, against a bar of 5.5% and 80% for predicting no change", "least_change_taken_as_resolved": "10%"}, "Young's modulus": {"bar": "unchecked", "least_change_taken_as_resolved": "22%"}}}, "atoms_in_the_cell": {"B": 20, "Fe": 67, "W": 8, "Zr": 5}, "density_g_per_cm3": 8.578, "youngs_modulus_gpa": 176.443, "mean_coordination": 12.16, "mean_bond_length_angstrom": 2.531, "formation_energy_ev_per_atom": null, "bulk_modulus_gpa": 176.13, "shear_modulus_gpa": 66.181, "failures": ["The run was lost."], "structure_from_the_learned_potential": {"cubic_cell_side_angstrom": 10.48, "positions_angstrom": {"B": [[4.547, 3.246, 6.854], [8.548, 3.247, 8.333], [1.036, 5.136, 0.869], [2.885, 2.747, 9.601], [1.162, 10.225, 2.406], [2.055, 3.418, 3.247], [6.26, 8.803, 8.726], [10.28, 8.436, 6.535], [7.176, 6.358, 8.344], [3.985, 10.433, 5.436], [0.544, 1.637, 7.136], [6.251, 5.885, 5.472], [7.668, 3.253, 5.148], [0.371, 6.229, 10.172], [1.915, 8.608, 2.921], [5.819, 4.437, 1.784], [8.017, 6.634, 5.336], [6.118, 9.462, 3.408], [3.032, 8.486, 9.337], [1.33, 4.668, 4.323]], "Fe": [[9.005, 2.751, 3.636], [3.245, 4.354, 4.951], [5.68, 3.819, 5.285], [6.43, 2.853, 3.275], [2.123, 10.251, 4.397], [3.993, 1.451, 0.704], [10.458, 3.75, 7.564], [9.813, 4.448, 5.012], [9.346, 1.252, 8.377], [7.498, 5.005, 4.06], [5.685, 0.408, 9.283], [1.101, 1.915, 9.097], [3.229, 0.461, 9.029], [4.163, 3.277, 2.701], [8.007, 3.951, 1.821], [1.464, 4.594, 9.27], [0.256, 8.564, 4.155], [2.034, 6.688, 4.248], [6.821, 2.545, 7.336], [0.407, 6.853, 8.118], [8.513, 8.704, 5.376], [0.753, 7.038, 1.874], [10.053, 0.388, 3.829], [8.618, 8.037, 7.937], [9.082, 2.251, 6.246], [5.661, 5.043, 7.36], [5.895, 9.566, 5.472], [4.662, 8.997, 10.463], [2.558, 6.572, 10.373], [6.216, 0.014, 1.44], [5.999, 2.449, 0.986], [7.563, 1.82, 9.785], [1.724, 0.826, 0.565], [4.905, 1.094, 6.911], [2.293, 0.432, 6.673], [1.618, 5.276, 6.464], [9.205, 5.932, 1.016], [9.93, 0.227, 0.255], [3.568, 4.701, 8.27], [8.297, 1.317, 1.729], [4.825, 2.613, 8.879], [4.149, 6.549, 6.007], [9.849, 8.053, 10.269], [2.661, 7.008, 7.947], [4.075, 4.128, 0.263], [6.615, 7.563, 4.189], [1.766, 8.914, 0.565], [10.171, 10.43, 6.142], [9.098, 5.625, 9.007], [4.941, 6.213, 0.845], [3.435, 9.871, 2.014], [3.63, 2.029, 5.085], [2.541, 2.719, 7.336], [9.272, 6.559, 3.541], [7.078, 6.186, 2.03], [7.902, 9.781, 9.905], [5.633, 8.146, 2.037], [1.864, 8.31, 6.113], [4.849, 0.728, 3.451], [0.117, 4.438, 2.643], [10.061, 6.593, 5.885], [6.512, 7.543, 6.758], [0.254, 1.866, 2.204], [2.49, 1.487, 2.856], [1.981, 3.238, 1.013], [3.331, 7.418, 2.042], [2.539, 5.217, 2.369]], "W": [[4.959, 6.869, 8.92], [7.392, 10.322, 7.404], [4.887, 5.765, 3.512], [4.31, 9.096, 7.443], [3.998, 8.465, 4.245], [0.972, 2.447, 5.037], [7.269, 7.439, 10.335], [8.039, 4.888, 6.793]], "Zr": [[7.451, 0.815, 4.567], [6.773, 4.484, 9.831], [9.821, 3.261, 0.018], [0.792, 9.602, 8.534], [8.577, 8.894, 2.277]]}}, "structure_relaxed_by_dft": {"cubic_cell_side_angstrom": 10.444, "positions_angstrom": {"B": [[4.492, 3.224, 6.834], [8.378, 3.069, 8.286], [0.952, 5.152, 0.864], [2.856, 2.81, 9.588], [1.058, 10.08, 2.264], [1.955, 3.368, 3.249], [6.127, 8.845, 8.834], [0.074, 8.465, 6.482], [7.169, 6.134, 8.3], [3.819, 10.243, 5.434], [0.502, 1.666, 7.082], [6.328, 5.88, 5.39], [7.502, 3.083, 5.133], [0.521, 6.427, 10.207], [1.915, 8.584, 2.917], [5.916, 4.394, 1.893], [8.055, 6.433, 5.29], [6.088, 9.425, 3.363], [2.861, 7.992, 8.964], [1.424, 4.598, 4.387]], "Fe": [[8.942, 2.731, 3.689], [3.382, 4.637, 5.516], [5.626, 3.792, 5.234], [6.36, 2.686, 3.285], [2.018, 10.246, 4.313], [3.932, 1.491, 0.7], [10.25, 3.648, 7.565], [9.785, 4.67, 5.032], [9.295, 1.1, 8.366], [7.48, 4.862, 3.937], [5.542, 0.427, 9.327], [1.078, 1.967, 9.05], [3.238, 0.773, 8.864], [4.106, 3.326, 2.764], [8.022, 3.817, 1.757], [1.391, 4.571, 9.19], [0.281, 8.461, 4.213], [2.112, 6.649, 4.355], [6.697, 2.448, 7.261], [0.958, 7.18, 8.371], [8.575, 8.582, 5.411], [0.716, 7.007, 1.985], [10.044, 0.368, 3.779], [8.991, 8.571, 7.985], [8.979, 2.161, 6.211], [5.514, 5.028, 7.235], [5.822, 9.444, 5.539], [4.305, 8.898, 10.392], [2.669, 6.338, 10.342], [6.045, 0.101, 1.479], [5.961, 2.463, 0.982], [7.496, 1.764, 9.772], [1.729, 0.761, 0.493], [4.82, 1.118, 6.767], [2.287, 0.595, 6.585], [1.292, 5.135, 6.521], [9.238, 5.867, 0.908], [9.892, 0.149, 0.321], [3.598, 4.617, 8.401], [8.199, 1.252, 1.775], [4.822, 2.628, 8.864], [4.636, 6.999, 5.771], [9.703, 8.103, 10.24], [2.947, 6.562, 7.338], [4.079, 4.077, 0.389], [6.725, 7.566, 4.109], [1.59, 8.642, 0.503], [10.141, 10.401, 6.115], [9.313, 5.859, 8.766], [4.997, 6.163, 0.863], [3.316, 9.87, 1.906], [3.483, 2.145, 5.006], [2.433, 2.857, 7.302], [9.238, 6.586, 3.584], [7.184, 6.154, 1.966], [7.698, 9.805, 10.041], [5.672, 8.143, 1.875], [2.115, 8.504, 6.035], [4.755, 0.714, 3.51], [0.05, 4.461, 2.675], [9.79, 6.615, 6.431], [6.867, 7.556, 6.922], [0.17, 1.907, 2.146], [2.448, 1.48, 2.799], [1.922, 3.28, 1.012], [3.287, 7.346, 1.953], [2.491, 5.19, 2.462]], "W": [[4.987, 6.861, 8.863], [7.232, 10.3, 7.42], [4.916, 5.799, 3.461], [4.307, 9.081, 7.509], [4.048, 8.516, 4.016], [0.865, 2.472, 4.989], [7.29, 7.357, 10.145], [7.908, 4.714, 6.747]], "Zr": [[7.456, 0.628, 4.537], [6.764, 4.433, 9.803], [9.746, 3.198, 10.402], [1.027, 9.719, 8.487], [8.53, 8.853, 2.271]]}}, "notes_on_the_results": {"why_null": "Values of formation_energy_ev_per_atom that aren't known to be sound are left out."}, "run_times": ["tight r²SCAN relaxation in our DFT code, 4 runs (100 atoms): 71 to 244 s each on 16 vCPUs (AMD EPYC, Intel Xeon).", "r²SCAN relaxations in our DFT code at a strain of each sign, 15 runs (100 atoms): 127 to 563 s each on 16 vCPUs (AMD EPYC, Intel Xeon)."]}